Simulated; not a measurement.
{"fragment": "SiH2I2", "formula": "SiH2I2", "face": "TiSi(210)", "about": "Part of a network of reactions for the thermal atomic layer deposition of TiSi on itself. The slab was cut from the crystal at rev-vdW-DF2's lattice (a = 6.520, b = 3.632, c = 4.994 Å), and is 8.2 Å thick, with its lowest 56% of atoms held and Si outermost. In rev-vdW-DF2 it had the lowest surface energy of 38 endings of 9 low-index faces that aren't polar, each in its smallest cell, at chemical potentials midway between those of the film's equilibria with its two neighbouring solids. In rev-vdW-DF2's tests of this slab with Cl, CO and an adatom, a finer k-mesh than the energies' moved an energy of adsorption by up to 0.005 eV (0.3%), a wider cell (where the site was the same) by 0.006 eV (0.4%), and more held layers by 0.03 eV (1.6%), where the percentages are of those energies' mean size.", "method": "Plane-wave PAW DFT. rev-vdW-DF2 made the structures and vibrations, from starts that learned potentials proposed, and r²SCAN+rVV10, optB88-vdW and RPBE are single points on those structures. optB88-vdW is close kin to rev-vdW-DF2, so their agreement shows little, and RPBE has no dispersion, so it binds large fragments too weakly. A star marks what is adsorbed. Each fragment is alone in its cell on a clean face, where a film that grows is crowded and rough. Energies are electronic, with no zero-point energy unless they say so. The slab is Ti32Si32, with its lowest 36 atoms held, in a cell of 0.97 nm² by 25 Å, with a dipole correction. Its k-mesh is 2×2 shifted for structures and 3×3 shifted for energies, which are extrapolated from a Gaussian smearing of 0.2 eV. Each energy had a search for lower electronic states. rev-vdW-DF2's also tested for a magnet, and the other methods have spin only where it found one. Free molecules and solids were relaxed in rev-vdW-DF2 too, in cells and meshes of their own, and each method has one cutoff for them and the slab. Atoms count as bonded within 1.22 times the sum of their covalent radii plus 0.1 Å, and hollows of different stacking aren't told apart. Wavenumbers are with the slab held still, so by the reduced mass the stretch of a bond to one of its atoms is too low, by up to about half where that atom is much the lighter.", "search": "The learned potential PET-MAD relaxed 112 starts, which were made by bringing the free molecule down onto the face, and as that could put its centre on the slab, 48 more that were docked. It then tried 64 changes to the lowest. Another learned potential relaxed 144 more starts. DFT relaxed 5 of the proposed structures.", "known_errors": ["Against 9 binding energies of H, O and small molecules on Ru, Rh and Ir, derived from measurements, the mean absolute error was 0.33 eV (29% of the mean size) in rev-vdW-DF2, 0.49 (43%) in r²SCAN+rVV10, 0.33 (29%) in optB88-vdW and 0.29 (25%) in RPBE. In rev-vdW-DF2, all of them were too strong. RPBE's error is mostly that of NH₃ and two alkanes, which it binds too weakly or not at all. In rev-vdW-DF2, 7 differences between them of over 0.2 eV (0.61 on average) were 25% off, and 100% had the right sign. So rev-vdW-DF2 missed our pass mark (0.2 eV and 25%, with differences under 50% off and 85% right in sign). Trends between faces are barely tested. No measured case had a halogen, a precursor or a large ligand, or was on Mo or a compound.", "A random 75 early fragments were searched again, about three times as hard and from another seed. In rev-vdW-DF2 that found a state over 0.1 eV lower (3% of a mean formation energy) in 6 of them, by at most 0.8 eV. The larger ones among them had had about 50 to 65 starts on PET-MAD, where later ones have 112."], "first_starts_that_became_something_else_on_PET-MAD": {"SiH2I* + I*": 20, "SiHI* + H* + I*": 12, "SiHI2* + H*": 9, "SiH2* + 2 I*": 3, "others": 2}, "adsorption_energy_eV": {"reaction": "SiH2I2(g) → SiH2I2*", "rev-vdW-DF2": -2.08, "r²SCAN+rVV10": -2.03, "optB88-vdW": -2.01, "RPBE": -0.77, "range": "1.31 eV, 76% of their mean size (0.07 eV without RPBE)", "signs": "agree"}, "formation_energy_eV": {"reaction": "2 HI(g) + SiH4(g) → SiH2I2* + 2 H2(g)", "rev-vdW-DF2": -3.42, "r²SCAN+rVV10": -3.44, "optB88-vdW": -3.38, "RPBE": -1.99, "range": "1.45 eV, 47% of their mean size (0.06 eV without RPBE)", "signs": "agree"}, "desorption": {"about": "Whole, by detailed balance with an ideal gas, assuming that every collision sticks with no barrier, on 15 sites a nm². It may react sooner. The adsorbate's atoms vibrate harmonically on a rigid slab, with imaginary modes and those under 50 cm⁻¹ raised to that, which understates the entropy of what is loosely bound.", "°C": [200, 300, 400], "rev-vdW-DF2_zero_point_change_on_adsorbing_eV": -0.02, "free_energy_of_adsorption_at_10_Pa_eV": {"rev-vdW-DF2": [-0.78, -0.51, -0.25], "r²SCAN+rVV10": [-0.73, -0.47, -0.2], "optB88-vdW": [-0.71, -0.45, -0.19], "RPBE": [0.54, 0.8, 1.06]}, "log10_rate_constant_per_s": {"rev-vdW-DF2": [-4.6, -0.9, 1.7], "r²SCAN+rVV10": [-4.1, -0.5, 2.1], "optB88-vdW": [-3.9, -0.3, 2.2], "RPBE": [9.4, 10.7, 11.6], "range": [14.0, 11.6, 9.9], "range_without_RPBE": [0.7, 0.6, 0.5]}}, "in_rev-vdW-DF2": {"bonded": "I to 1 Ti (×2); Si to 1 Si and 2 Ti; H to 1 Ti", "bonds_to_the_slab_Å": {"I1–Ti(s)": [2.93], "Si2–Ti(s)": [2.53, 2.84], "Si2–Si(s)": [2.77], "H4–Ti(s)": [1.83], "I5–Ti(s)": [2.83]}, "own_bonds_Å": {"I1–Si2": 2.78, "Si2–H3": 1.49, "Si2–H4": 1.66, "Si2–I5": 2.75}, "bader_charge_e": -0.86, "bader_charges_e": {"I1": -0.45, "Si2": 1.2, "H3": -0.61, "H4": -0.58, "I5": -0.41}, "work_function_eV": {"clean": 4.59, "with_it": 4.76}, "d_band_centre_of_the_bonded_atoms_when_clean_eV": 1.03, "largest_move_of_a_slab_atom_Å": 0.2, "wavenumbers_cm-1": "26 34 53 66 83 94 144 215 274 531 578 719 1174 1425 2129", "poses_and_their_eV_above_it_on_the_structures_mesh": [["I to 1 Ti (×2); Si to 1 Si and 2 Ti; H to 1 Ti", 0.0], ["I to 1 Ti; Si to 1 Si and 2 Ti; H to 1 Ti (×2)", 0.15]], "structure_Å": "I1 0.00 0.00 2.55; Si2 2.11 -1.52 1.56; H3 3.02 -1.46 2.75; H4 2.68 -0.09 0.92; I5 1.08 -3.87 2.54; Ti(s) -0.59 0.70 -0.23; Ti(s) 2.32 -0.64 -0.80; Ti(s) 1.68 -3.69 -0.22; Si(s) 4.06 -2.73 0.01"}, "doubts": ["Some of these results are doubtful; see the notes after them."], "notes_on_the_results": {"doubts": ["In DFT 2 of its 5 starts didn't stay whole, and the lowest of those became SiH2I* + I*, so this minimum may be a high and short-lived one, whose energy is no guide to how strongly the face binds it."]}, "run_times": ["a search for a fragment's poses with the learned potential PET-MAD (69 atoms): 871 s on 16 vCPUs (Intel Xeon).", "relaxations with a learned potential, and not DFT (69 atoms): 27 s on one shared H100.", "rev-vdW-DF2 relaxation of a slab, 6 runs (64 to 69 atoms): 51 to 180 s each on 16 vCPUs (AMD EPYC, Intel Xeon).", "rev-vdW-DF2 single point on a slab, with a search for lower electronic states, 3 runs (64 to 69 atoms): 60 to 227 s each on 16 vCPUs (AMD EPYC, Intel Xeon).", "r²SCAN+rVV10 single point on a slab, with a search for lower electronic states, 2 runs (64 to 69 atoms): 102 to 346 s each on 16 vCPUs (AMD EPYC, Intel Xeon).", "optB88-vdW single point on a slab, with a search for lower electronic states, 2 runs (64 to 69 atoms): 49 to 72 s each on 16 vCPUs (AMD EPYC, Intel Xeon).", "RPBE single point on a slab, with a search for lower electronic states, 2 runs (64 to 69 atoms): 32 to 84 s each on 16 vCPUs (Intel Xeon).", "rev-vdW-DF2 force constants of an adsorbate by finite differences in the DFT code (69 atoms): 279 s on 16 vCPUs (AMD EPYC)."]}